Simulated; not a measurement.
{"formula": "CaLaGa3OS6", "space_group": "P2_1", "property": "elastic stiffness", "method": {"name": "r²SCAN, from the stresses under strains of about 1% with the atoms relaxed, at 0 K", "program": "dft", "known_error": "In our tests of r²SCAN on semiconductors and insulators without moments, the bulk modulus was typically 6% from the measured one (167 crystals), and the shear modulus 4%, mostly too high (57)."}, "notes": ["The constants are the independent ones, in Voigt's notation, with x along a and y in the plane of a and b.", "The first three moduli are a polycrystal's, as Hill's means of Reuss's and Voigt's bounds, and they give the sound speeds and the Debye temperature. The hydrostatic bulk modulus is a single crystal's, in the limit of zero pressure. The minimum conductivity is Cahill's estimate of what vibrations alone would carry in the same solid fully disordered, at high temperature, and isn't the crystal's.", "An elastically stable crystal can still have unstable vibrations.", "The remaining notes are on the crystal's structure and ground state.", "The gap in r²SCAN is typically 20 to 30% too narrow, by our tests."], "values": {"bulk_modulus_GPa": 61.0, "shear_modulus_GPa": 31.1, "young_modulus_GPa": 79.7, "poisson_ratio": 0.28, "elastically_stable": true, "elastic_constants_GPa": {"C11": 110, "C12": 32.7, "C13": 32.2, "C22": 108, "C23": 47.8, "C33": 107, "C44": 30.8, "C55": 27.5, "C66": 27.8, "C15": 3.5, "C25": 0.9, "C35": 2.1, "C46": 0.6}, "density_g_per_cm3": 3.76, "hydrostatic_bulk_modulus_GPa": 60.8, "bulk_modulus_bounds_GPa": [60.8, 61.2], "shear_modulus_bounds_GPa": [30.7, 31.4], "universal_anisotropy_index": 0.12, "bulk_over_shear_modulus": 1.96, "young_moduli_along_x_y_z_GPa": [96.3, 83.6, 82.7], "linear_compressibilities_along_x_y_z_per_TPa": [6.07, 5.08, 5.27], "longitudinal_sound_speed_km_per_s": 5.22, "transverse_sound_speed_km_per_s": 2.87, "mean_sound_speed_km_per_s": 3.2, "debye_temperature_K": 341, "minimum_lattice_thermal_conductivity_W_per_m_K": 0.78}, "structure": {"cell": {"a": 6.058, "b": 9.33, "c": 9.325, "beta": 90.11}, "sites": [["Ca", "2a", 0.0118, 0, 0.4059], ["La", "2a", 0.013, 0.3044, 0.1005], ["Ga", "2a", 0.4295, 0.0275, 0.1234], ["Ga", "2a", 0.4307, 0.2808, 0.3765], ["Ga", "2a", 0.5003, 0.1554, 0.7441], ["O", "2a", 0.2842, 0.1606, 0.2422], ["S", "2a", 0.2065, 0.7867, 0.6165], ["S", "2a", 0.2071, 0.5174, 0.8854], ["S", "2a", 0.2493, 0.2193, 0.5791], ["S", "2a", 0.2504, 0.488, 0.3196], ["S", "2a", 0.2541, 0.0852, 0.9141], ["S", "2a", 0.2521, 0.8232, 0.1857]], "relaxed_in": "r²SCAN", "starting_structure": "a calculated one from the Materials Project"}, "ground_state": {"method": "r²SCAN", "program": "dft", "energy_above_hull_meV_per_atom": 0, "magnetic_order": "none"}, "run_times": {"this_property": ["r²SCAN relaxation in a fixed cell for the elastic constants, 9 runs (24 atoms, 40 k-points): from 28 s (3 steps) to 65 s (6 steps) on 16 vCPUs (AMD EPYC), summing to 6.7 min."]}}